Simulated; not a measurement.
{"formula": "Ca10Ge16B6O51", "space_group": "Pba2", "property": "a calculation that gave no result", "of": "the gap in a hybrid made for molecules, with unscreened exchange at long range", "method": {"name": "a long-range corrected hybrid, starting from the crystal as relaxed in r²SCAN", "program": "The DFT code for the ground state", "settings": {"hybrid": "CAM-B3LYP"}, "in_general": "CAM-B3LYP (Yanai et al., 2004) and LC-ωPBE (Vydrov and Scuseria, 2006) lack a crystal's screening. Spin–orbit coupling and zero-point motion are left out. Allowing for those, in our tests CAM-B3LYP's gaps were 1 to 3 eV too wide in semiconductors and main-group oxides, and LC-ωPBE's 4 to 5, reaching 5 and 7 with partly filled d shells. CAM-B3LYP was within about 1 eV in alkali halides and alkaline-earth fluorides. The DFT code gives the levels and the moments. Our own scripts find the band edges, taking levels between the k-mesh's points from a like hybrid of shorter range."}, "notes": ["Its times may leave out other runs that it had begun."], "structure": {"cell": {"a": 15.12, "b": 26.385, "c": 4.721}, "sites": [["Ca", "4c", 0.0071, 0.0991, 0], ["Ca", "4c", 0.1159, 0.7957, 0.0122], ["Ca", "4c", 0.1384, 0.6462, 0.9993], ["Ca", "4c", 0.1466, 0.2234, 0.0136], ["Ca", "4c", 0.2451, 0.9244, 0.0307], ["Ge", "4c", 0.0091, 0.7155, 0.5129], ["Ge", "4c", 0.0412, 0.4224, 0.5204], ["Ge", "4c", 0.0808, 0.3461, 0.0206], ["Ge", "4c", 0.1073, 0.9941, 0.5119], ["Ge", "4c", 0.1468, 0.5252, 0.5167], ["Ge", "4c", 0.1887, 0.1296, 0.5192], ["Ge", "4c", 0.2154, 0.0493, 0.019], ["Ge", "4c", 0.215, 0.3231, 0.5248], ["B", "4c", 0.0197, 0.1781, 0.4808], ["B", "4c", 0.1236, 0.8811, 0.4903], ["B", "4c", 0.2006, 0.7228, 0.5509], ["O", "2a", 0, 0, 0.6757], ["O", "4c", 0.0022, 0.3822, 0.7898], ["O", "4c", 0.0058, 0.2283, 0.3249], ["O", "4c", 0.0173, 0.6681, 0.2546], ["O", "4c", 0.0251, 0.1812, 0.7741], ["O", "4c", 0.0499, 0.854, 0.3614], ["O", "4c", 0.0566, 0.5559, 0.3547], ["O", "4c", 0.0677, 0.2888, 0.7874], ["O", "4c", 0.103, 0.1583, 0.3313], ["O", "4c", 0.1065, 0.4699, 0.6842], ["O", "4c", 0.1114, 0.4008, 0.2497], ["O", "4c", 0.1109, 0.7183, 0.6966], ["O", "4c", 0.1117, 0.0411, 0.2482], ["O", "4c", 0.1162, 0.9348, 0.3444], ["O", "4c", 0.1289, 0.8821, 0.7835], ["O", "4c", 0.1449, 0.0914, 0.7883], ["O", "4c", 0.1471, 0.3015, 0.2518], ["O", "4c", 0.1767, 0.3638, 0.7899], ["O", "4c", 0.1845, 0.9938, 0.7897], ["O", "4c", 0.187, 0.5652, 0.7856], ["O", "4c", 0.2006, 0.7225, 0.2592], ["O", "4c", 0.2034, 0.8575, 0.3413], ["O", "4c", 0.2208, 0.5045, 0.2513], ["O", "4c", 0.239, 0.7698, 0.6969], ["O", "4c", 0.2455, 0.6034, 0.2514], ["O", "4c", 0.2477, 0.1783, 0.6942]], "relaxed_in": "r²SCAN", "starting_structure": "a measured one from the Crystallography Open Database"}, "notes_on_the_results": {"notes": ["For this cell, the quick way to the hybrid's levels needs more memory than its run had here, and the other way might outlast the hours that it's given."]}, "run_times": {"this_calculation": ["The DFT code, check of an input that wasn't run, unfinished: 8 s on 32 vCPUs (AMD EPYC)."]}}